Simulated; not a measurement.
{"formula": "InTaVO6", "space_group": "C2/c", "property": "relaxed structure and formation energy", "method": {"name": "r²SCAN+U (U = 1 eV on V)", "program": "dft", "known_error": "On oxides and halides with a U in our tests, it missed measured formation enthalpies by 0.03 eV per atom and volumes by 1% on average. Its competing phases and elements may have used any of our builds. Put on one zero, their energies agreed within 0.13 meV per atom in nine of ten, but about one magnetic run in fifty ended in another state."}, "notes": ["A learned potential took the relaxation's first steps, and DFT finished it. No distortion of lower symmetry was looked for, except any that an order of spins or orbitals brings, so the crystal may be unstable against one.", "The values with spin–orbit coupling rest on a further run, with no atom moved and the spins started along c. All the others leave it out.", "The hull is built from a list of measured and predicted phases of these elements, in the same method. Most of those were relaxed by a learned potential and then loosely by DFT, which in a few left the potential's cell as it was.", "The energies of the metals with a U, and of O₂, F₂ and Cl₂, each have a shift that is fitted to measured formation enthalpies.", "A label such as O1 counts that element's sites, in the structure's order.", "Our list of phases has no other structure of this formula, so none was compared.", "In our tests on six oxides and oxyhalides of Ti or V with one d electron, the gap in r²SCAN with a U was 0.1 to 0.7 eV too narrow in three, but about 0.8 too wide in the three whose measured gaps are only 0.1 to 0.2 eV.", "r²SCAN+U can choose the wrong magnetic order, or give one to a crystal that really has none.", "A U can give moments to a compound with one d electron that really has none, as it does the metal SrVO₃, and VO₂, whose ions really pair.", "With a U, an order of the d orbitals can distort a crystal far more than it really does."], "caution": "Some of these results are doubtful; see the notes after them.", "values": {"formation_energy_eV_per_atom": -2.587, "energy_above_hull_meV_per_atom": 55, "band_gap_eV": 1.06, "gap_is_direct": false, "least_direct_gap_eV": 1.07, "density_g_per_cm3": 7.11, "volume_Å3_per_atom": 11.49, "magnetic_order": "ferromagnetic", "kind_of_order_is_decided_in_this_method": true, "net_moment_μB_per_formula_unit": 1.0, "formation_energy_with_spin_orbit_eV_per_atom": -2.585, "band_gap_with_spin_orbit_eV": 1.06, "dimensions_of_bonding": 3, "is_polar": false, "nearest_neighbours_Å": {"V–O": 1.87, "Ta–O": 1.96, "In–O": 2.17}, "neighbours": {"In": "6 O (4 at 2.17 and 2 at 2.23 Å) [InO₆ octahedron]", "Ta": "6 O (4 at 1.96 and 2 at 2.02 Å) [TaO₆ octahedron, angles 80 to 94°]", "V": "6 O (2 at 1.87, 2 at 1.96 and 2 at 1.98 Å) [VO₆ octahedron, angles 84 to 94°]", "O1": "1 V at 1.96 Å, 1 Ta at 1.96 Å and 1 In at 2.17 Å", "O2": "1 Ta at 1.96 Å, 1 V at 1.98 Å and 1 In at 2.17 Å", "O3": "1 V at 1.87 Å, 1 Ta at 2.02 Å and 1 In at 2.23 Å"}, "shortest_distances_of_other_pairs_Å": {"Ta–V": 2.91, "In–Ta": 3.69, "In–V": 3.71}, "lowest_mixture_of_other_formulas": [{"formula": "InTaO4", "space_group": "P2/c", "share_of_atoms": 0.667, "formation_energy_eV_per_atom": -2.731, "structure_is_from": "the Materials Project"}, {"formula": "VO2", "space_group": "P2_1/c", "share_of_atoms": 0.333, "formation_energy_eV_per_atom": -2.465, "structure_is_from": "our own calculations"}], "energy_above_that_mixture_meV_per_atom": 55}, "structure": {"cell": {"a": 5.05, "b": 8.907, "c": 9.199, "beta": 90.53}, "sites": [["In", "4a", 0, 0, 0], ["Ta", "4e", 0, 0.3387, 0.25], ["V", "4e", 0, 0.6657, 0.25], ["O", "8f", 0.1472, 0.4976, 0.6336], ["O", "8f", 0.1728, 0.1757, 0.6338], ["O", "8f", 0.1885, 0.1759, 0.1384]], "relaxed_in": "r²SCAN+U (U = 1 eV on V)", "before_relaxation": {"source": "a calculated one from the Alexandria database", "space_group": "P-31c", "cell": {"a": 5.157, "c": 9.337}, "sites": [["In", "2b", 0, 0, 0], ["Ta", "2c", "1/3", "2/3", 0.25], ["V", "2d", "2/3", "1/3", 0.25], ["O", "12i", 0.0051, 0.3567, 0.6354]]}}, "notes_on_the_results": {"notes": ["The crystal's relaxation began in space group P-31c with 18 atoms in the primitive cell, and didn't keep that symmetry.", "Through its 6 O, In shares corners with 6 Ta and 6 V. Through its 6 O, Ta shares edges with 3 V, and corners with 6 In. Through its 6 O, V shares edges with 3 Ta, and corners with 6 In.", "The formation energy is relative to tetragonal In, bcc Ta, V's fitted energy and O₂'s fitted energy.", "Occupations of the d shells' natural orbitals, out of 1 for each spin, with U = 1 eV on V: V, majority 0.97, 0.36, 0.30, 0.22 × 2 and minority 0.32, 0.29, 0.17 × 2, 0.12.", "The electrons with a U may settle in several states, and this is the lowest that a search found in this cell. The orbitals with a U have less symmetry than the starting structure, and the atoms were free to follow.", "The band gap is indirect, from a point near k = (0.46, 0.29, −0.29) to the zone-boundary point k = (0.5, 0.5, −0.5). At their nearest, the two edges' k-points lie 0.21 Å⁻¹ apart. Both edges of the gap belong to the majority spin. The least direct gap within one spin lies at the zone-boundary point k = (0.5, 0.5, −0.5). Here k is in the reciprocal axes of the conventional cell."]}, "run_times": {"relaxation_and_ground_state": ["The learned potential PET-OMat, first guess at the structure, which DFT may not use (18 atoms): 11 s on 4 vCPUs (Intel Xeon).", "r²SCAN+U single point (18 atoms, 48 k-points, spin-polarised): 21 s on 4 vCPUs (AMD EPYC).", "r²SCAN+U search for the lowest filling of the orbitals, 3 runs (18 atoms, 18 k-points, spin-polarised, light settings): 13 s to 4.1 min each on 4 vCPUs (AMD EPYC), summing to 5.9 min.", "r²SCAN+U single point, 13 runs (18 atoms): from 7 s (48 k-points, light settings) to 32 s (48 k-points, spin-polarised) on 4 vCPUs (AMD EPYC), summing to 3.9 min.", "r²SCAN+U single point, 9 runs (spin-polarised, light settings): from 5 s (18 atoms, 80 k-points) to 21 s (36 atoms, 40 k-points) on 16 vCPUs (AMD EPYC), summing to 2.2 min.", "r²SCAN+U relaxation, 6 runs (spin-polarised): from 13 s (18 atoms, 180 k-points, 2 steps) to 78 s (36 atoms, 120 k-points, 2 steps) on 16 vCPUs (AMD EPYC), summing to 3.4 min.", "r²SCAN+U single point with band energies, 2 runs (18 atoms, 240 k-points, spin-polarised): 18 s (bands at 25 k-points) and 25 s (bands at 81 k-points) on 16 vCPUs (AMD EPYC).", "r²SCAN+U single point with band energies (18 atoms, 32 k-points, bands at 15 k-points, spin-polarised): 25 s on 4 vCPUs (AMD EPYC).", "r²SCAN+U+SOC single point with band energies (18 atoms, 32 k-points, bands at 15 k-points): 17 s on 16 vCPUs (AMD EPYC).", "Together these used 2.5 vCPU-hours."]}}